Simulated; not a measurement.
{"formula": "Sc3Zr", "space_group": "P-6m2", "property": "Bader charges", "method": {"name": "r²SCAN, with Bader's analysis of the density", "program": "our DFT code", "known_error": "In our tests on over 100 crystals, our DFT code's and VASP's mean charges of an element differed by 0.01 e in the median, and by about 0.3 e at most, in perchlorates, where our DFT code's match a calculation with all the electrons."}, "notes": ["Sites are numbered by element in the order of the structure's list, and are given only where an element's atoms differ by 0.05 e or more.", "A Bader charge is not an oxidation state: in a salt it's usually smaller, and in an alloy it also counts how the atoms share the space.", "Our own script averages the atoms' charges, and gives any maximum of the density on a bond between two like atoms of a non-metal or metalloid to those atoms.", "Electrons between the atoms, as in an electride, count as an atom's unless the density has a maximum there.", "The remaining notes are on the crystal's structure and ground state.", "r²SCAN can give a metal moments that are too large, or that the real one lacks, and can choose the wrong order."], "caution": "The crystal's structure or ground state is in some doubt; see the notes after the results.", "values": {"mean_charges_e": {"Sc": 0.49, "Zr": -1.27}, "charges_of_unlike_sites_e": {"Sc1": -0.14, "Sc2": 0.81}, "mean_basin_volumes_Å3": {"Sc": 20.7, "Zr": 34.5}, "electrons_outside_the_atoms_per_formula_unit": 0.21}, "structure": {"cell": {"a": 3.284, "c": 10.508}, "sites": [["Sc", "1a", 0, 0, 0], ["Sc", "2h", "1/3", "2/3", 0.2567], ["Zr", "1b", 0, 0, 0.5]], "relaxed_in": "r²SCAN", "starting_structure": "a calculated one from the Alexandria database"}, "ground_state": {"method": "r²SCAN", "program": "our DFT code", "energy_above_hull_meV_per_atom": 11, "magnetic_order": "ferromagnetic", "kind_of_order_is_decided_in_this_method": false}, "notes_on_the_results": {"notes": ["The density has maxima away from the nuclei, whose 0.21 electrons per formula unit belong to no atom.", "The remaining notes are on the crystal's structure and ground state.", "The magnetic order is undecided, since the lowest states are too close to rank with confidence."]}, "run_times": {"this_property": ["Our DFT code, r²SCAN single point with Bader charges (4 atoms, 3,200 k-points, spin-polarised): 3.1 min on 4 vCPUs (Intel Xeon)."]}}